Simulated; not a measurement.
{"title": "Selective deposition: MoO₂Cl₂ [dichlorodioxomolybdenum] on a layer of the inhibitor EtI [iodoethane] on bare TiN(100)", "layer": {"each_molecule_binds_by": "EtI → C₂H₅* + I*", "molecules_in_the_full_cell": 3, "molecules_per_nm2": 1.7, "note": "The layer is taken as given here, whether or not it would form and last at a process's temperature."}, "notation": "A star marks what is bound to the surface, and an inhibitor's group is written as its formula in square brackets.", "series": [{"series": "Selective deposition: MoO₂Cl₂ [dichlorodioxomolybdenum] on a layer of EtI [iodoethane] on each surface", "what_changes": "the surface"}, {"series": "Selective deposition: each precursor on a layer of EtI [iodoethane] on bare TiN(100)", "what_changes": "the precursor"}, {"series": "Selective deposition: MoO₂Cl₂ [dichlorodioxomolybdenum] on a layer of each inhibitor on bare TiN(100)", "what_changes": "the inhibitor"}], "method": {"slab": "The slab was cut from the bulk crystal, with 4 atomic layers. The lowest 2 are held at the bulk's places. Its pattern was then repeated in a wider cell. Learned potentials proposed the layer's packing. For this record DFT relaxed all but the 80 held atoms of the slab's 184 (Ti₈₀C₆H₁₅N₈₀I₃), in a periodic cell of 13.36 by 13.36 Å at 90° (1.78 nm²) that is 25 Å high. Those atoms and that height are the full layer's.", "dft": "Plane-wave PAW DFT, with a cutoff of 540 eV (around which the plane waves fade out), a 2×2 mesh of k-points shifted from Γ by 0.5 and 0.5 of a step, Gaussian smearing of 0.2 eV and a dipole correction. Each gas is one molecule in a box, at the same cutoff. Structures were converged on r²SCAN+rVV10's own forces, to 0.05 eV/Å, or at worst 0.1, unless a doubt says otherwise, by our optimiser, in which a learned potential only chooses the next point. Each energy is then a single point with a search for lower electronic states, magnetic ones included. The values in optB88-vdW and rev-vdW-DF2 are such single points on r²SCAN+rVV10's structures, and not those methods' own minima or saddles.", "search": "The structures were proposed by the potential PET-MAD (PET-MAD-S 1.6, learned from r²SCAN without spin), with D3(BJ) added. For binding, the whole precursor was dropped on the layer from up to 30 starts, and the lowest were briefly annealed with the layer. A reaction's own start counts as bound too, unless the potential's way in to it has a hump that would hinder it. A lower start behind such a hump is noted, or listed as a reaction if it binds by over 1.8 eV. Each search's energies count from the lowest, in DFT, of a few forms of the layer alone, among them any lower one that it had itself made. These reactions were searched, unless a note says otherwise: the sort that is fastest on the clean face and up to two others, at the roomiest places that the layer leaves, and the likeliest of a few sorts of attack on the inhibitor. For each, the precursor was lowered into the layer from up to 30 starts, held with its bonds half made, and annealed. The lowest structures were climbed to saddles, or scanned along those bonds. Where the top was low, the precursor was also drawn back out by stages, to look for a higher point on its way in. DFT then converged the best path's top and its products, but didn't follow the path between them. A saddle has a negative curvature in DFT along the reacting bonds, and may have soft unstable motions besides. Where none was reached, the top is a structure that springs held, without the springs' energy, which can lie above or below the true saddle. Where the way in has a top too, the values are for the one whose free energy at 500 K is estimated to be higher, and each rate takes whichever is higher by its own method and temperature. A second learned potential also annealed some of the best structures, and its structure is used where DFT found that clearly lower. A lower pose or path, or another reaction altogether, may exist.", "states": "All of these are r²SCAN+rVV10's, unless a key names another method. An atom's number is its place in the cell, and a bonded neighbour is any atom within about 1.3 times the sum of the covalent radii, which at a saddle can be a mere contact. Energies count from the surface before the step, with any arriving gas far away. The dipole is the whole cell's, and is positive where its positive end is on top. The room above a site is the mean distance to the inhibitors' nearest heavy atom from points 1.5, 3 and 4.5 Å above it, each counted up to 6 Å. Positions are those of the precursor and the atoms that hold it, with the vacuum along +z.", "rates": "Rates are by transition-state theory, from each named method's energies on r²SCAN+rVV10's structures, with a value for each temperature. The spread is the range of the methods' logarithms. rev-vdW-DF2 and optB88-vdW are close kin, so their agreement shows little. Gases are ideal, with their translation, rigid rotation, symmetry number and spin. Vibrations from the clean face are r²SCAN+rVV10's harmonic ones for the same sort of state without the inhibitor, so they leave out any entropy that crowding takes. Estimated vibrations come from a rule of ours, which turns a gas's rigid motions into soft vibrations and is fitted to calculated ones, so their prefactors are only typical ones. On 919 calculated states, most of them outside that fit, it misses the free energy's thermal part by 12% on average (about 13-fold in a rate at 280 °C), and by far more with bulky ligands, so it's shifted to match a like calculated state where there is one. Every site is taken to cover 0.2 nm², to match the calculated one, to ignore its neighbours and to trap each molecule that strikes it while it's empty. Desorption follows from that by detailed balance. “At once” marks a constant over kT/h, about 10¹³ s⁻¹, where this theory fails and no spread is given. A reaction's rate is how fast an unreacted site is converted for good, if that were its only reaction. A product can fall back until its by-product leaves, or until a further step uses it up, which is assumed to take a second. Only the time that a site spends unreacted is counted, so a rate can exceed that step's. The rate includes the wait for a molecule, so it can't exceed the collisions, and methods that all reach that limit may still differ on the barrier. Tunnelling, other conformers and a weakly bound molecule's free gliding are left out, so the spread isn't the whole error. These are single steps on an ideal face, and not rates of growth."}, "known_errors": ["This method's transition states missed our check against measurements: r²SCAN+rVV10 put 18 of 19, mostly of small molecules on silicon and metals, lower against the gas than experiments do, and was off by 0.38 eV on average (76% of their mean size, or 3.7 decades in a rate at 250 °C), and rev-vdW-DF2 by 0.30 eV (59%). A second check judged r²SCAN+rVV10's mean errors by pass marks that we fixed beforehand. Its measurements are mostly of small molecules, and its desorptions mostly of weakly bound ones, near 200 K. The 55 free-energy barriers to desorption from metals were 22% off, mostly too high, which passes, but is no better than guessing one value for all (rev-vdW-DF2 was 30% off, mostly too low, and misses). Without Au and Ag r²SCAN+rVV10's error is 32%, which would miss. The 31 on bare oxides and graphite were 18% off, which passes (rev-vdW-DF2 was 29% off, and misses). The 20 prefactors of desorption were 1.5 decades off, mostly too high, which only just passes, but is no better than guessing one value for all. The 16 free-energy barriers to a first reaction on metals were 26% off, mostly too low, which misses (rev-vdW-DF2 was 26% off, mostly too low, and misses). The 14 free-energy barriers to a layer's decomposition on metals were 51% off, mostly too high, which misses, and is no better than guessing one value for all (rev-vdW-DF2 was 50% off, and misses). The worst was four times too high, in a perfect layer that left its fragments no free site, and 3 more layers gave no value. The 10 chances that a precursor reacts at a collision were 4.2 decades off, too high in 8, which misses, and is no better than guessing one value for all (rev-vdW-DF2 was 4.0 decades off, too high in 8, and misses). About half of those references are our estimates from the dose that saturates a face, whereas the calculation is for its best site. The 12 chances that H₂ or CH₄ reacts at a collision with a metal were 1.6 decades off, too high in 12, which passes (rev-vdW-DF2 was 1.0 decades off, too high in 10, and passes). The 43 full layers' densities were 27% off, which misses. On metals the outcome was right for 42 of 43 molecules that react on heating, and 18 of 27 that leave whole, which misses. Another 5 of its slowest cases hadn't ended. No rate was checked for a precursor of Mo, Ru or Hf, on a native oxide, or for any precursor on a layer.", "The layer is one packing in a small periodic cell, on an ideal slab, and a missing molecule repeats in every cell. A real layer has a range of gaps, and boundaries and dirt, and can spread aside to make room. A co-reactant can also change it, as by hydrolysing a silane's remaining ligands. So these numbers don't say whether a real film grows. No barrier in a layer has been checked against a measurement.", "Forty cases on layers were searched again, from another seed and with twice the effort. In r²SCAN+rVV10, 76 bound states moved by 0.06 eV on average (5% of the binding), and three were lower by 0.2 to 0.9 eV. 126 reactions' tops moved by 0.15 eV (13% of their mean distance from the gas's level): 12 were lower by 0.2 to 1.3 eV, and 14 higher by 0.2 to 1.0. So the fastest rate at 250 °C moved over a hundredfold on 17 of 75 faces. Both searches share their potentials and their rules for sites, and can miss the same path.", "Outside the rates, energies are electronic ones, extrapolated to no smearing, with no zero-point, thermal or entropy terms and no spin–orbit coupling. They hold for this slab and coverage, and the slab's size wasn't varied for this case.", "These are calculated steps on ideal slabs, and no forecast of whether or where a film grows, even where the methods agree. A rule that we built on such steps called 22 of 50 published cases of selective deposition rightly (44%), where always saying “no selectivity” gets 25."], "on_the_full_layer": {"the_layer_alone": {"room_above_the_roomiest_site_Å": 4.6, "work_function_eV": 4.82, "dipole_e_Å": -2.28}, "binding": {"value": {"quantity": "adsorption energy of the whole precursor, which is negative where it binds", "eV": {"r²SCAN+rVV10": -3.67, "optB88-vdW": -3.35, "rev-vdW-DF2": -3.13}, "agreement": "The slab's 3 methods with dispersion agree on the sign, and span 0.54 eV, or 15% of r²SCAN+rVV10's value."}, "held_by": "bonding of its O to the face's Ti, bonding of its Cl to the face's Ti, bonding of its Mo to an inhibitor's I and bonding of its Mo to the face's N", "shortest_distances_Å": {"its Cl to the face's Ti": 2.41, "its O to the face's Ti": 1.9}, "height_of_its_Mo_above_the_undisturbed_layer's_highest_heavy_atom_Å": -0.4, "bader_charge_of_the_bound_molecule_e": -1.14}, "reactions": [{"sort": "scission of its Mo–Cl bond", "equation": "MoO₂Cl₂ → MoO₂Cl* + Cl*", "outcome": "DFT converged a saddle, which in the learned potential leads from the whole precursor to the products. On the way in between the inhibitors, the potential found no hump that lay above both its own top of the reaction and a level 1.1 eV under the gas.", "values": [{"quantity": "energy of the saddle, from the layer and the gas apart", "eV": {"r²SCAN+rVV10": -3.24, "optB88-vdW": -2.89, "rev-vdW-DF2": -2.64}, "agreement": "The slab's 3 methods with dispersion agree on the sign, and span 0.60 eV, or 19% of r²SCAN+rVV10's value."}, {"quantity": "barrier, from the bound precursor to the saddle", "eV": {"r²SCAN+rVV10": 0.43, "optB88-vdW": 0.45, "rev-vdW-DF2": 0.49}, "agreement": "The slab's 3 methods with dispersion span 0.06 eV, or 14% of r²SCAN+rVV10's value."}, {"quantity": "that top less the same reaction's on the clean face, each from its own reactants apart, in its own cell and at its own best site, which needn't be the same one", "eV": {"r²SCAN+rVV10": 0.72, "optB88-vdW": 0.59, "rev-vdW-DF2": 0.61}, "agreement": "The slab's 3 methods with dispersion agree on the sign, and span 0.13 eV, or 18% of r²SCAN+rVV10's value."}, {"quantity": "reaction energy with all the products on the surface, from the layer and the gas apart", "eV": {"r²SCAN+rVV10": -3.51, "optB88-vdW": -3.14, "rev-vdW-DF2": -2.88}, "agreement": "The slab's 3 methods with dispersion agree on the sign, and span 0.63 eV, or 18% of r²SCAN+rVV10's value."}], "states": [{"state": "the reaction's top", "energy_eV": -3.24, "lengths_Å": {"Mo185–Cl188": 3.77, "Cl188–Ti133": 2.67}, "height_of_its_Mo_above_the_undisturbed_layer's_highest_heavy_atom_Å": -0.8, "bonded_neighbours_Å": {"Ti133": "N113 2.08, N151 2.11, N146 2.12, N145 2.13, N150 2.16, Cl188 2.67", "Mo185": "O187 1.80, O186 1.85, N144 2.05, Cl189 2.38", "Cl188": "Ti127 2.61, Ti133 2.67"}, "bader_charges_e": {"Ti133": 1.91, "Mo185": 1.78, "Cl188": -0.68}, "work_function_eV": 5.01, "dipole_e_Å": -2.49}, {"state": "the products on the surface", "energy_eV": -3.51, "lengths_Å": {"Mo185–Cl188": 4.96, "Cl188–Ti133": 2.29}, "height_of_its_Mo_above_the_undisturbed_layer's_highest_heavy_atom_Å": -0.8, "bonded_neighbours_Å": {"Ti133": "N151 2.10, N146 2.11, N145 2.12, N150 2.15, N113 2.22, Cl188 2.29", "Mo185": "O187 1.79, O186 1.86, N144 2.08, Cl189 2.37", "Cl188": "Ti133 2.29"}, "bader_charges_e": {"Ti133": 1.98, "Mo185": 1.75, "Cl188": -0.62}, "work_function_eV": 5.0, "dipole_e_Å": -2.49}], "positions_Å": {"the reaction's top": "N113 12.01 2.67 10.28; Ti126 6.68 -0.02 12.42; Ti127 9.50 1.29 12.36; Ti133 12.01 2.67 12.36; Ti138 5.31 2.68 12.49; Ti139 8.03 4.04 12.50; N144 7.42 1.99 12.37; N145 10.01 3.41 12.23; N146 12.68 4.67 12.38; N150 11.40 0.60 12.24; N151 14.00 1.99 12.34; Mo185 6.93 2.31 14.34; O186 7.95 3.85 14.39; O187 5.21 2.83 14.46; Cl188 10.69 2.00 14.58; Cl189 7.03 0.01 14.93"}}], "not_searched": ["No further reaction was searched, since in the learned potential the precursor reacts freely with the face itself."], "note_on_the_rates": "The bound precursor hardly leaves at these temperatures, so its metal is taken up however slowly it then reacts.", "rates": {"celsius": [250, 400, 550], "gas_pressure_Pa": 10, "log10_collisions_with_a_site_per_second": [4.2, 4.2, 4.1], "the_whole_molecule": {"vibrations": "estimated", "entropy_of_adsorption_J_per_mol_K_at_400_C_and_1_bar": -214, "desorption": {"log10_prefactor_per_second_at_400_C": 19.1, "arrhenius_activation_energy_eV_at_400_C": {"r²SCAN+rVV10": 3.6, "rev-vdW-DF2": 3.06, "optB88-vdW": 3.28}, "log10_rate_constant_per_second": {"r²SCAN+rVV10": [-15.6, -7.8, -2.9], "rev-vdW-DF2": [-10.4, -3.8, 0.4], "optB88-vdW": [-12.5, -5.4, -1.0], "spread": [5.2, 4.0, 3.3]}}, "log10_share_of_sites_taken_if_it_did_not_react": {"r²SCAN+rVV10": [0.0, 0.0, 0.0], "rev-vdW-DF2": [0.0, 0.0, 0.0], "optB88-vdW": [0.0, 0.0, 0.0], "spread": [0.0, 0.0, 0.0]}}, "reactions": [{"equation": "MoO₂Cl₂ → MoO₂Cl* + Cl*", "note": "By r²SCAN+rVV10 at 250 °C its product mostly falls back, so its rate rests on the assumed further step, and would be higher if that is quicker.", "vibrations": "from the clean face and estimated", "over_its_transition_state_from_the_bound_molecule": {"log10_prefactor_per_second_at_400_C": 13.2, "arrhenius_activation_energy_eV_at_400_C": {"r²SCAN+rVV10": 0.49, "rev-vdW-DF2": 0.55, "optB88-vdW": 0.51}, "log10_rate_constant_per_second": {"r²SCAN+rVV10": [8.5, 9.6, 10.2], "rev-vdW-DF2": [8.0, 9.1, 9.9], "optB88-vdW": [8.3, 9.4, 10.1], "spread": [0.5, 0.5, 0.3]}}, "log10_reverse_rate_constant_per_second": {"r²SCAN+rVV10": [9.5, 10.1, 10.5], "rev-vdW-DF2": [9.9, 10.4, 10.7], "optB88-vdW": [9.8, 10.4, 10.7], "spread": [0.4, 0.3, 0.2]}, "log10_rate_of_first_reaching_its_product_per_site_per_second": {"r²SCAN+rVV10": [4.2, 4.2, 4.1], "rev-vdW-DF2": [4.2, 4.2, 4.1], "optB88-vdW": [4.2, 4.2, 4.1], "spread": [0.0, 0.0, 0.0]}, "log10_rate_per_site_per_second": {"r²SCAN+rVV10": [-1.0, -0.5, -0.2], "rev-vdW-DF2": [-2.0, -1.3, -0.9], "optB88-vdW": [-1.5, -1.0, -0.6], "spread": [1.0, 0.8, 0.7]}}]}}, "on_the_layer_with_one_molecule_missing": {"doubts": ["Some of these results are doubtful; see the notes after them."], "the_layer_alone": {"room_above_the_roomiest_site_Å": 6.0, "work_function_eV": 4.41, "dipole_e_Å": -1.87}, "binding": {"doubts": ["Some of these results are doubtful; see the notes after them."], "value": {"quantity": "adsorption energy of the whole precursor, which is negative where it binds", "eV": {"r²SCAN+rVV10": -4.53, "optB88-vdW": -4.1, "rev-vdW-DF2": -3.87}, "agreement": "The slab's 3 methods with dispersion agree on the sign, and span 0.66 eV, or 15% of r²SCAN+rVV10's value."}, "held_by": "bonding of its O to the face's Ti, bonding of its Mo to the face's N and bonding of its Cl to the face's Ti", "shortest_distances_Å": {"its Mo to the face's N": 2.02, "its O to the face's Ti": 1.89}, "height_of_its_Mo_above_the_undisturbed_layer's_highest_heavy_atom_Å": -0.8, "bader_charge_of_the_bound_molecule_e": -1.53, "notes": ["optB88-vdW's values are less sure, since the program warned of the bound precursor and the layer alone (density in vacuum).", "rev-vdW-DF2's values are less sure, since the program warned of the bound precursor and the layer alone (density in vacuum)."], "notes_on_the_results": {"doubts": ["The search moved inhibitors by up to 3.0 Å across the face, and the energies include that. No barrier to those moves was calculated, so the layer may block more than this shows.", "The program warned of the electronic state or energy of the bound precursor (density in vacuum)."]}}, "reactions": [{"sort": "scission of its Mo–Cl bond", "equation": "MoO₂Cl₂ → MoO₂Cl* + Cl*", "outcome": "DFT converged a saddle. On the way in between the inhibitors, the potential found no hump that lay above both its own top of the reaction and a level 1.1 eV under the gas.", "doubts": ["Some of these results are doubtful; see the notes after them."], "values": [{"quantity": "energy of the saddle, from the layer and the gas apart", "eV": {"r²SCAN+rVV10": -3.26, "optB88-vdW": -2.87, "rev-vdW-DF2": -2.64}, "agreement": "The slab's 3 methods with dispersion agree on the sign, and span 0.62 eV, or 19% of r²SCAN+rVV10's value."}, {"quantity": "barrier, from the bound precursor to the saddle", "eV": {"r²SCAN+rVV10": 1.27, "optB88-vdW": 1.23, "rev-vdW-DF2": 1.23}, "agreement": "The slab's 3 methods with dispersion span 0.04 eV, or 3% of r²SCAN+rVV10's value."}, {"quantity": "that top less the same reaction's on the clean face, each from its own reactants apart, in its own cell and at its own best site, which needn't be the same one", "eV": {"r²SCAN+rVV10": 0.69, "optB88-vdW": 0.61, "rev-vdW-DF2": 0.62}, "agreement": "The slab's 3 methods with dispersion agree on the sign, and span 0.08 eV, or 12% of r²SCAN+rVV10's value."}, {"quantity": "reaction energy with all the products on the surface, from the layer and the gas apart", "eV": {"r²SCAN+rVV10": -3.53, "optB88-vdW": -3.13, "rev-vdW-DF2": -2.89}, "agreement": "The slab's 3 methods with dispersion agree on the sign, and span 0.64 eV, or 18% of r²SCAN+rVV10's value."}], "notes": ["optB88-vdW's values are less sure, since the program warned of the reaction's top, the products on the surface and the layer alone (density in vacuum).", "rev-vdW-DF2's values are less sure, since the program warned of the reaction's top, the products on the surface and the layer alone (density in vacuum)."], "states": [{"state": "the reaction's top", "energy_eV": -3.26, "lengths_Å": {"Mo177–Cl180": 4.17, "Cl180–Ti121": 2.78}, "height_of_its_Mo_above_the_undisturbed_layer's_highest_heavy_atom_Å": -0.8, "bonded_neighbours_Å": {"Ti121": "N157 2.04, N101 2.05, N156 2.12, N151 2.15, N150 2.18, Cl180 2.78", "Mo177": "O179 1.79, O178 1.88, N150 2.07, Cl181 2.38", "Cl180": "Ti122 2.56, Ti121 2.78"}, "bader_charges_e": {"Ti121": 1.87, "Mo177": 1.73, "Cl180": -0.69}, "work_function_eV": 4.78, "dipole_e_Å": -2.24}, {"state": "the products on the surface", "energy_eV": -3.53, "lengths_Å": {"Mo177–Cl180": 5.41, "Cl180–Ti121": 3.89}, "height_of_its_Mo_above_the_undisturbed_layer's_highest_heavy_atom_Å": -0.8, "bonded_neighbours_Å": {"Ti121": "N101 1.98, N157 2.04, N156 2.11, N151 2.13, N150 2.15", "Mo177": "O179 1.79, O178 1.87, N150 2.09, Cl181 2.37", "Cl180": "Ti122 2.30"}, "bader_charges_e": {"Ti121": 1.85, "Mo177": 1.71, "Cl180": -0.64}, "work_function_eV": 4.79, "dipole_e_Å": -2.25}], "positions_Å": {"the reaction's top": "N101 0.01 0.01 10.28; Ti121 0.15 -0.03 12.32; Ti122 2.67 1.31 12.39; Ti127 -4.06 1.36 12.50; Ti132 -2.66 -1.35 12.56; Ti133 -1.34 2.70 12.41; N150 -1.93 0.65 12.39; N151 0.66 2.06 12.27; N156 -0.63 -2.01 12.35; N157 2.05 -0.75 12.25; Mo177 -2.59 0.73 14.35; O178 -2.59 -1.15 14.44; O179 -4.28 1.30 14.48; Cl180 1.57 0.64 14.61; Cl181 -1.28 2.63 14.92"}, "notes_on_the_results": {"doubts": ["Its saddle wasn't followed down to the reactants and the products.", "The program warned of the electronic state or energy of the reaction's top (density in vacuum).", "The program warned of the electronic state or energy of the products on the surface (density in vacuum)."]}}], "not_searched": ["No further reaction was searched, since in the learned potential the precursor reacts freely with the face itself."], "note_on_the_rates": "The bound precursor hardly leaves at these temperatures, so its metal is taken up however slowly it then reacts.", "rates": {"celsius": [250, 400, 550], "gas_pressure_Pa": 10, "log10_collisions_with_a_site_per_second": [4.2, 4.2, 4.1], "the_whole_molecule": {"vibrations": "estimated", "entropy_of_adsorption_J_per_mol_K_at_400_C_and_1_bar": -214, "desorption": {"log10_prefactor_per_second_at_400_C": 19.1, "arrhenius_activation_energy_eV_at_400_C": {"r²SCAN+rVV10": 4.45, "rev-vdW-DF2": 3.8, "optB88-vdW": 4.03}, "log10_rate_constant_per_second": {"r²SCAN+rVV10": [-23.8, -14.2, -8.2], "rev-vdW-DF2": [-17.5, -9.3, -4.1], "optB88-vdW": [-19.8, -11.1, -5.6], "spread": [6.3, 4.9, 4.1]}}, "log10_share_of_sites_taken_if_it_did_not_react": {"r²SCAN+rVV10": [0.0, 0.0, 0.0], "rev-vdW-DF2": [0.0, 0.0, 0.0], "optB88-vdW": [0.0, 0.0, 0.0], "spread": [0.0, 0.0, 0.0]}}, "reactions": [{"equation": "MoO₂Cl₂ → MoO₂Cl* + Cl*", "note": "By r²SCAN+rVV10 at 250 °C its product mostly falls back, so its rate rests on the assumed further step, and would be higher if that is quicker.", "vibrations": "from the clean face and estimated", "over_its_transition_state_from_the_bound_molecule": {"log10_prefactor_per_second_at_400_C": 13.2, "arrhenius_activation_energy_eV_at_400_C": {"r²SCAN+rVV10": 1.33, "rev-vdW-DF2": 1.29, "optB88-vdW": 1.29}, "log10_rate_constant_per_second": {"r²SCAN+rVV10": [0.5, 3.3, 5.1], "rev-vdW-DF2": [0.8, 3.6, 5.3], "optB88-vdW": [0.8, 3.6, 5.3], "spread": [0.3, 0.3, 0.2]}}, "log10_reverse_rate_constant_per_second": {"r²SCAN+rVV10": [9.6, 10.2, 10.5], "rev-vdW-DF2": [9.8, 10.3, 10.6], "optB88-vdW": [9.7, 10.2, 10.6], "spread": [0.2, 0.1, 0.1]}, "log10_rate_of_first_reaching_its_product_per_site_per_second": {"r²SCAN+rVV10": [0.5, 3.2, 4.1], "rev-vdW-DF2": [0.8, 3.5, 4.1], "optB88-vdW": [0.8, 3.5, 4.1], "spread": [0.3, 0.3, 0.0]}, "log10_rate_per_site_per_second": {"r²SCAN+rVV10": [-9.1, -6.9, -5.4], "rev-vdW-DF2": [-9.0, -6.7, -5.3], "optB88-vdW": [-8.9, -6.7, -5.2], "spread": [0.2, 0.2, 0.2]}}]}, "notes_on_the_results": {"doubts": ["The program warned of the electronic state or energy of the layer alone (density in vacuum)."]}}, "run_times": ["annealing of the layer with the learned potential PET-MAD and D3(BJ), 2 runs (176 to 184 atoms): 499 to 876 s each on 16 vCPUs (AMD EPYC).", "search for the precursor's poses on the layer with the learned potential PET-MAD and D3(BJ), 2 runs (181 to 189 atoms): 933 to 958 s each on 16 vCPUs (AMD EPYC).", "search for the precursor's reaction in the layer with the learned potential PET-MAD and D3(BJ), 2 runs (181 to 189 atoms): 2,478 to 3,027 s each on 16 vCPUs (AMD EPYC).", "r²SCAN+rVV10 relaxation of a molecule in the DFT code, with the learned potential PET-MAD choosing the steps (5 atoms): 22 s on 8 vCPUs (AMD EPYC).", "r²SCAN+rVV10 single point of a molecule in the DFT code, with a search for lower electronic states (5 atoms): 33 s on 8 vCPUs (AMD EPYC).", "r²SCAN+rVV10 relaxation, with the learned potential PET-MAD choosing the steps, 15 runs (176 to 189 atoms): 168 to 1,275 s each on 16 vCPUs (AMD EPYC, Intel Xeon).", "anneals by molecular dynamics, and relaxations with a learned potential, and not DFT, 6 runs (181 to 189 atoms): 107 to 197 s each on one shared H100.", "r²SCAN+rVV10 single point, with a search for lower electronic states, 7 runs (176 to 189 atoms): 1,164 to 4,299 s each on 16 vCPUs (AMD EPYC, Intel Xeon).", "r²SCAN+rVV10 search for a saddle in the DFT code, with the learned potential PET-MAD choosing the steps, 4 runs (181 to 189 atoms): 359 to 1,651 s each on 16 vCPUs (AMD EPYC, Intel Xeon).", "a run of the DFT code that needed more memory (189 atoms): 704 s on 16 vCPUs (AMD EPYC).", "r²SCAN+rVV10 single point, with a search for lower electronic states (189 atoms): 812 s on 32 vCPUs (Intel Xeon).", "rev-vdW-DF2 single point, with a search for lower electronic states, 8 runs (176 to 189 atoms): 329 to 2,007 s each on 16 vCPUs (AMD EPYC, Intel Xeon).", "optB88-vdW single point, with a search for lower electronic states, 8 runs (176 to 189 atoms): 323 to 1,691 s each on 16 vCPUs (AMD EPYC, Intel Xeon).", "rev-vdW-DF2 single point of a molecule in the DFT code, with a search for lower electronic states (5 atoms): 16 s on 8 vCPUs (AMD EPYC).", "optB88-vdW single point of a molecule in the DFT code, with a search for lower electronic states (5 atoms): 15 s on 8 vCPUs (AMD EPYC)."]}